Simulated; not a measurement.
{"guest": "O", "face": "Nb(110)", "about": "O in place of Nb, from the face inwards. That bears on whether it gathers at the face of a growing film of Nb, or is buried in it.", "method": "Plane-wave PAW DFT in VASP 6.6.1, with its usual datasets at 450 eV. rev-vdW-DF2 made the structures, from the proposals of the learned potential PET-MAD. RPBE, BEEF-vdW and r²SCAN+rVV10 are single points on those, with all lengths scaled to each one's own lattice. The face is an ideal one, in a small cell with no other defect, and energies are electronic unless they say otherwise. The slab is Nb48, 11.6 Å thick with its lowest 16 atoms held, in a cell of 0.61 nm² by 25.1 Å. Its k-mesh is 3×3 for structures and 4×4 shifted for energies, which are extrapolated from a Gaussian smearing of 0.2 eV, and have a dipole correction. The slab's runs have no spin, and each state was tested for a magnet from one start in rev-vdW-DF2. Against rev-vdW-DF2's, lengths are +1.2% in RPBE, +0.8% in BEEF-vdW, +0.1% in r²SCAN+rVV10. The guest is counted from H2O less H2, in the gas, and the atom that it replaces from solid Nb.", "search": "One Nb atom was replaced in each of 3 of its planes. At each site, PET-MAD relaxed 32 starts up to 1.5 Å off the site, and DFT the lowest one or two that stayed within 2.4 Å of it and left the other atoms on theirs. Any structure in which whole planes of the film had slid was set aside, even if lower, since these values are for the unfaulted film. The guest may be lower between the atoms, on top of the face, or where a neighbour has filled the site, none of which is sought here, and nor is any barrier.", "known_errors": ["Our check against measurements, mostly quoted ones, had only lone atoms in pure metals, with no halogen and only two on a lattice site. It added the interstitials' zero-point energies. For the deepest H's energy against the enthalpy of solution in the bulk, in 14 cases (H), rev-vdW-DF2 was off by a mean 0.11 eV (24% of their mean size), and by 21% in the changes between them, which met our mark. The first figure is 42% in RPBE, 52% in BEEF-vdW and 23% in r²SCAN+rVV10. For the face's state against the deepest, beside the enthalpy of segregation, in 15 cases (C, S, Si and H), rev-vdW-DF2 was off by a mean 0.29 eV (23% of their mean size), and by 56% in the changes between them, which missed our mark. The first figure is 25% in RPBE, 25% in BEEF-vdW and 30% in r²SCAN+rVV10. Those on a lattice site were off by 0.70 eV (50%) and 0.75 eV (79%), against measurements that we had marked beforehand as weak.", "In random samples, the differences between a case's states and tops moved by a mean 0.01 eV (1% of their mean size) and at most 0.10 eV, in 174 cases, with two more k-points each way in rev-vdW-DF2. Lone atoms' formation energies then moved by a mean 0.01 eV (1% of their mean size) and at most 0.14 eV, in 171 cases. The Bader charges' grid wasn't tested.", "Our DFT code, a second code with its own datasets, differed on the energies between states and tops by a mean 0.02 eV (1% of their mean size) and at most 0.14 eV, in 122 cases, and in r²SCAN+rVV10 by a mean 0.02 eV (1% of their mean size) and at most 0.15 eV, in 122 cases. It didn't repeat the formation energies.", "On lattice sites, a larger slab moved those differences in rev-vdW-DF2 by a mean 0.11 eV (13% of their mean size) and at most 0.53 eV, in 18 cases, and the formation energies by a mean 0.09 eV (5% of their mean size) and at most 0.59 eV, in 20 cases.", "Between the atoms, a larger slab moved those differences in rev-vdW-DF2 by a mean 0.08 eV (4% of their mean size) and at most 0.37 eV, in 9 cases, and the formation energies by a mean 0.05 eV (4% of their mean size) and at most 0.20 eV, in 9 cases.", "With three times the starts, on the same potential, 1 of 119 states and 1 of 15 tops were new or over 0.05 eV lower."], "sites": [{"site_under_the_outermost_atoms_Å": 0.0, "the_guest_lies": "beside or over the vacancy, rather than in it", "formation_energy_eV": {"rev-vdW-DF2": -1.07, "RPBE": -0.75, "BEEF-vdW": -0.97, "r²SCAN+rVV10": -1.28, "range": "0.53 eV, 52% of their mean size", "signs": "agree"}, "energy_over_that_at_4.6_Å_eV": {"rev-vdW-DF2": -1.33, "RPBE": -1.49, "BEEF-vdW": -1.55, "r²SCAN+rVV10": -1.39, "range": "0.22 eV, 15% of their mean size", "signs": "agree"}, "in_rev-vdW-DF2": {"move_off_the_site_Å": 1.74, "height_over_the_clean_face's_outermost_atoms_Å": 0.1, "nearest_neighbours_Å": {"Nb": [2.05, 2.18, 2.18, 2.21]}, "bader_charge_e": -1.25, "largest_move_of_a_film_atom_Å": 0.51, "it_and_its_neighbours_Å": "O 0.00 0.00 0.10; Nb 1.67 -1.18 0.13; Nb 1.21 1.81 -0.12; Nb -1.30 -1.74 -0.12; Nb -0.07 0.05 -2.10"}}, {"site_under_the_outermost_atoms_Å": 2.2, "the_guest_lies": "beside or over the vacancy, rather than in it", "formation_energy_eV": {"rev-vdW-DF2": 0.54, "RPBE": 1.03, "BEEF-vdW": 0.86, "r²SCAN+rVV10": 0.41, "range": "0.62 eV, 87% of their mean size", "signs": "agree"}, "energy_over_that_at_4.6_Å_eV": {"rev-vdW-DF2": 0.29, "RPBE": 0.29, "BEEF-vdW": 0.28, "r²SCAN+rVV10": 0.29, "range": "0.01 eV, 3% of their mean size", "signs": "agree"}, "in_rev-vdW-DF2": {"move_off_the_site_Å": 1.49, "height_over_the_clean_face's_outermost_atoms_Å": -3.33, "nearest_neighbours_Å": {"Nb": [2.12, 2.16, 2.16, 2.2, 2.2]}, "bader_charge_e": -1.28, "largest_move_of_a_film_atom_Å": 0.31, "it_and_its_neighbours_Å": "O 0.00 0.00 -3.33; Nb 0.88 1.24 -4.80; Nb 0.66 -1.72 -4.46; Nb -1.84 0.05 -4.46; Nb -0.61 1.82 -2.27; Nb 1.92 0.04 -2.27"}}, {"site_under_the_outermost_atoms_Å": 4.6, "the_guest_lies": "beside or over the vacancy, rather than in it", "formation_energy_eV": {"rev-vdW-DF2": 0.26, "RPBE": 0.74, "BEEF-vdW": 0.58, "r²SCAN+rVV10": 0.12, "range": "0.62 eV, 146% of their mean size", "signs": "agree"}, "in_rev-vdW-DF2": {"move_off_the_site_Å": 1.53, "height_over_the_clean_face's_outermost_atoms_Å": -4.61, "nearest_neighbours_Å": {"Nb": [2.12, 2.16, 2.17, 2.18, 2.18]}, "bader_charge_e": -1.28, "largest_move_of_a_film_atom_Å": 0.36, "it_and_its_neighbours_Å": "O 0.00 0.00 -4.61; Nb -1.73 1.23 -4.61; Nb -0.07 0.05 -6.77; Nb -0.08 0.06 -2.44; Nb -1.35 -1.71 -4.61; Nb 1.16 1.84 -4.61"}}], "doubts": ["Some of these results are doubtful; see the notes after them."], "notes_on_the_results": {"doubts": ["The state at 0.0 Å isn't the lowest that was found. A structure with the guest over 2.4 Å from the site lies 0.43 eV lower, in rev-vdW-DF2 on the structures' mesh, and such structures weren't sought for themselves.", "The state at 2.2 Å isn't the lowest that was found. A structure with one of the film's atoms moved by over 1.5 Å lies 0.28 eV lower, in rev-vdW-DF2 on the structures' mesh, and such structures weren't sought for themselves."]}, "run_times": ["rev-vdW-DF2 single points on a crystal at several volumes in VASP (1 atoms): 382 s on 16 vCPUs (AMD EPYC).", "RPBE single points on a crystal at several volumes in VASP (1 atoms): 25 s on 16 vCPUs (Intel Xeon).", "BEEF-vdW single points on a crystal at several volumes in VASP (1 atoms): 380 s on 16 vCPUs (AMD EPYC).", "r²SCAN+rVV10 single points on a crystal at several volumes in VASP (1 atoms): 96 s on 16 vCPUs (AMD EPYC).", "a search with the learned potential PET-MAD, 4 runs (48 atoms): 42 to 98 s each on 16 vCPUs (AMD EPYC).", "rev-vdW-DF2 relaxation of a slab in VASP, with the learned potential PET-MAD choosing the steps, 10 runs (48 atoms): 1,000 to 2,699 s each on 16 vCPUs (AMD EPYC, Intel Xeon).", "rev-vdW-DF2 single point on a slab in VASP, with Bader's charges by critic2, 5 runs (48 atoms): 555 to 1,199 s each on 16 vCPUs (AMD EPYC, Intel Xeon).", "RPBE, BEEF-vdW and r²SCAN+rVV10 single points on a slab in VASP, 4 runs (48 atoms): 2,423 to 5,441 s each on 16 vCPUs (AMD EPYC).", "rev-vdW-DF2 test for spin in VASP, 4 runs (48 atoms): 1,564 to 2,544 s each on 16 vCPUs (AMD EPYC, Intel Xeon).", "rev-vdW-DF2 relaxation of a molecule, and its single points in four functionals, in VASP, 2 runs (2 to 3 atoms): 132 to 209 s each on 16 vCPUs (AMD EPYC)."]}